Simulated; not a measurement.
{"formula": "Zr2AlSi", "space_group": "Amm2", "property": "Bader charges", "method": {"name": "r²SCAN, with Bader's analysis of the density", "program": "our DFT code", "known_error": "In our tests on over 100 crystals, our DFT code's and VASP's mean charges of an element differed by 0.01 e in the median, and by about 0.3 e at most, in perchlorates, where our DFT code's match a calculation with all the electrons."}, "notes": ["Sites are numbered by element in the order of the structure's list, and are given only where an element's atoms differ by 0.05 e or more.", "A Bader charge is not an oxidation state: in a salt it's usually smaller, and in an alloy it also counts how the atoms share the space.", "Our own script averages the atoms' charges, and gives any maximum of the density on a bond between two like atoms of a non-metal or metalloid to those atoms.", "Electrons between the atoms, as in an electride, count as an atom's unless the density has a maximum there."], "values": {"mean_charges_e": {"Zr": 1.22, "Al": -0.13, "Si": -2.32}, "charges_of_unlike_sites_e": {"Zr1": 1.3, "Zr2": 1.15}, "mean_basin_volumes_Å3": {"Zr": 16.5, "Al": 16.5, "Si": 25.7}}, "structure": {"cell": {"a": 3.846, "b": 3.835, "c": 10.187}, "sites": [["Zr", "2a", 0, 0, 0], ["Zr", "2b", 0.5, 0, 0.2903], ["Al", "2a", 0, 0, 0.7229], ["Si", "2b", 0.5, 0, 0.5666]], "relaxed_in": "r²SCAN", "starting_structure": "a calculated one from the Materials Project"}, "ground_state": {"method": "r²SCAN", "program": "our DFT code", "energy_above_hull_meV_per_atom": 25, "magnetic_order": "none"}, "run_times": {"this_property": ["Our DFT code, r²SCAN single point with Bader charges (4 atoms, 2,880 k-points): 29 s on 4 vCPUs (AMD EPYC)."]}}